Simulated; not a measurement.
{"formula": "Mg2ZnIn8", "space_group": "P4/mmm", "property": "optical response and colour of a metal", "method": {"name": "r²SCAN", "program": "dft", "known_error": "In our tests on 21 metals, its reflectance near 633 nm missed the measured one by 4 percentage points in the median, but by 19 to 28 in copper, TiN and AuAl₂, and in an earlier test by 38 in VN."}, "notes": ["The spectrum is that of independent particles, without local fields or spin–orbit coupling. The free electrons' damping isn't calculated, but taken as 0.1 eV. The transitions between bands are smeared by 0.1 eV, and their lifetimes, which would smooth peaks and dips, are left out.", "A reflectance is a flat surface's at normal incidence, and the colour is that of its mirror reflection in daylight. They and ε are means over polarisations. The film is free-standing and has that mean ε, and the sunlight is AM1.5G. The sphere is far smaller than the wavelength, and a value for a range is a mean over photon energy.", "The lowest plasmon is taken as the first energy at which ε₁ rises through zero with an ε₂ under 2, or under 5 if that zero is sharp. The strongest peak of energy loss can lie far higher. Over 8 eV ε₁ often grazes zero, so the plasmon can be many eV wide, and another zero could have counted. Its energy hasn't been tested against measurement."], "structure": {"cell": {"a": 4.56, "c": 12.791}, "sites": [["Mg", "2g", 0, 0, 0.3241], ["Zn", "1a", 0, 0, 0], ["In", "2e", 0, 0.5, 0.5], ["In", "2h", 0.5, 0.5, 0.3142], ["In", "4i", 0, 0.5, 0.1371]], "relaxed_in": "r²SCAN", "starting_structure": "a calculated one from the Alexandria database"}, "values": {"unscreened_plasma_energy_of_free_electrons_eV": 7.63, "least_unscreened_plasma_energy_over_polarisations_eV": 7.3, "polarisation_of_plasmon_and_onset": "none, as they are those of the mean ε", "lowest_plasmon_eV": 11.26, "interband_onset_eV": null, "reflectance_percent": {"450 nm": 89, "550 nm": 88, "633 nm": 88, "650 nm": 88}, "permittivity_at_633_nm": {"ε1": -40, "ε2": 18}, "interband_ε2": {"0.5 eV": 164, "0.75 eV": 104, "1 eV": 60, "1.25 eV": 55, "1.5 eV": 39, "2 eV": 16, "3 eV": 4.9, "5 eV": 1.1}, "plasmonic_quality_−ε1/ε2_at_633_nm": 2.2, "colour_CIELAB": {"L*": 95, "a*": 0, "b*": 0, "C*": 0}, "sunlight_absorbed_by_an_opaque_piece_percent": 12, "daylight_through_a_10_nm_film_percent": 14, "width_of_hyperbolic_range_eV": 0.0, "absorption_of_a_small_sphere_in_water_um2_per_um3": {"400 to 700 nm": 4.2, "700 to 1350 nm": 1.2}, "mean_interband_ε2_from_800_to_2500_nm": 78}, "ground_state": {"method": "r²SCAN", "program": "dft", "energy_above_hull_meV_per_atom": 44, "magnetic_order": "none"}, "notes_on_the_results": {"notes": ["The free electrons' plasma energy is 7.63 eV (7.8 across c and 7.3 along c). With the transitions between bands, the lowest plasmon lies at 11.26 eV, where the mean ε₁ rises through zero and ε₂, with the free electrons' part, is 0.13.", "The mean ε₂ of the transitions between bands is already over 1 at 0.3 eV, the lowest energy that is looked at, so no onset is given. A clear window, in which it stays under 1 just above the plasmon, is looked for only where the plasmon lies under 5 eV.", "The absorption of a small sphere of it in water has no strong, clear peak between 0.5 and 5 eV, but rises to 89 μm² per μm³ by 5 eV. The sphere's plasmon needs ε₁ near −3.5 and a small ε₂."]}, "run_times": {"this_property": ["r²SCAN single point with independent-particle optics (11 atoms, 256 k-points, 128-point k-mesh for the optics, 147 bands, k·p interpolation between the k-points): 95 s on 4 vCPUs (AMD EPYC)."]}}